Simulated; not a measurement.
{"formula": "Ba3ScTi2O8", "space_group": "P-3m1", "property": "band gap", "method": {"name": "HSE06, without phonons or spin–orbit coupling", "program": "dft", "known_error": "In our tests HSE06 and r²SCAN disagreed on which magnets are half-metals, as on Co₂MnSi and Co₂FeSi, and we have no test of one spin's gap against measurement."}, "notes": ["HSE06 exaggerates a metal's splitting of the spins, and can make a half-metal of one that really has no such gap, or no moments.", "The calculation keeps the crystal's symmetry, so it could miss a gap that needs orbitals or charges to order, or atoms to pair.", "The remaining notes are on the crystal's structure and ground state.", "r²SCAN+U can choose the wrong magnetic order, or give one to a crystal that really has none."], "caution": "Some of these results are doubtful; see the notes after them.", "values": {"band_gap_eV": 0.0, "gap_of_one_spin_eV": 5.75, "sizes_of_the_largest_moments_within_atomic_spheres_μB": {"Ti": 0.25, "Sc": 0.11}}, "structure": {"cell": {"a": 5.851, "c": 7.506}, "sites": [["Ba", "1a", 0, 0, 0], ["Ba", "2d", "1/3", "2/3", 0.3484], ["Sc", "1b", 0, 0, 0.5], ["Ti", "2d", "1/3", "2/3", 0.7819], ["O", "2d", "1/3", "2/3", 0.0197], ["O", "6i", 0.1665, 0.8335, 0.6756]], "relaxed_in": "r²SCAN+U (U = 1.4 eV on Ti)", "starting_structure": "a calculated one from the Alexandria database"}, "ground_state": {"method": "r²SCAN+U", "program": "dft", "energy_above_hull_meV_per_atom": 95, "band_gap_eV": 0.0, "magnetic_order": "ferromagnetic", "kind_of_order_is_decided_in_this_method": false}, "notes_on_the_results": {"notes": ["It is a half-metal in HSE06: the minority spin has a gap of 5.75 eV, with the Fermi level about 5.5 eV above the gap's lower edge.", "HSE06's state is the lower of two that were found with the d or f orbitals filled differently, by 2 meV per atom.", "In r²SCAN+U it is a half-metal too.", "The remaining notes are on the crystal's structure and ground state.", "The lowest calculated mixture of competing phases rests on the fitted energy of Ti, with which that metal's compounds are usually off by 0.1 eV for each of its atoms, and seldom by over 0.3. Alloys and other metal-rich compounds of Ti are left out in r²SCAN+U, and one of them might lower the mixture.", "The magnetic order is undecided, since the lowest states are too close to rank with confidence.", "The Sc and Ti ions lie on a symmetry axis and, by a rough count from the net moment, may have their d level partly filled, and no run started from a Jahn–Teller distortion that alternates from ion to ion. So r²SCAN+U could have missed a gap that needs such a distortion, or an order of the orbitals or charges.", "The ground state's Fermi level lies about 0.5 eV above a gap of about 4.2 eV, with 1 electron between them for every 14 atoms.", "The crystal comes out as a metal with its U, which suits insulators: a U favours moments, and an order of charges or orbitals that would open a gap can be missed."]}, "run_times": {"this_property": ["HSE06 single point with band energies (14 atoms, 100 k-points, bands at 7 k-points, spin-polarised): 82 s on 16 vCPUs (AMD EPYC).", "HSE06 single point with band energies (14 atoms, 100 k-points, bands at 7 k-points, spin-polarised): 2.8 min on 32 vCPUs (Intel Xeon).", "PBEsol+U single point, 2 runs (14 atoms, 18 k-points, spin-polarised): 6 to 15 s each on 4 vCPUs (AMD EPYC).", "PBEsol+U search for the lowest filling of the orbitals (14 atoms, 18 k-points, spin-polarised, light settings): 74 s on 4 vCPUs (AMD EPYC).", "Together these used 1.9 vCPU-hours."]}}